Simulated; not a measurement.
{"formula": "Sc3Ag4Ge2", "space_group": "P-62m", "property": "relaxed structure and formation energy", "method": {"name": "r²SCAN", "program": "dft", "known_error": "On alloys and other crystals with few anions or none in our tests, it missed measured formation enthalpies by 0.05 eV per atom and volumes by 1.5% on average. Its competing phases and elements may have used any of our builds. Put on one zero, their energies agreed within 0.13 meV per atom in nine of ten, but about one magnetic run in fifty ended in another state."}, "notes": ["A learned potential took the relaxation's first steps, and DFT finished it. No distortion of lower symmetry was looked for, except any that an order of spins or orbitals brings, so the crystal may be unstable against one.", "The hull is built from a list of measured and predicted phases of these elements, in the same method. Most of those were relaxed by a learned potential and then loosely by DFT, which in a few left the potential's cell as it was.", "In our tests the cohesive energies of 22 transition metals missed by 0.4 eV per atom on average, and a compound carries its elements' errors in proportion.", "The states at the Fermi level are averaged over about 0.1 eV.", "A label such as Ag1 counts that element's sites, in the structure's order.", "The formation energy is relative to hcp Sc (ferromagnetic in r²SCAN, unlike the real metal; the moments lower that metal by about 40 meV per Sc atom), fcc Ag and diamond Ge.", "Our list of phases has no other structure of this formula, so none was compared."], "structure": {"cell": {"a": 6.985, "c": 3.993}, "sites": [["Sc", "3f", 0.4182, 0, 0], ["Ag", "1a", 0, 0, 0], ["Ag", "3g", 0.7392, 0, 0.5], ["Ge", "2d", "1/3", "2/3", 0.5]], "relaxed_in": "r²SCAN", "before_relaxation": {"source": "a calculated one from the Open Quantum Materials Database", "space_group": "P-62m", "cell": {"a": 7.05, "c": 4.013}, "sites": [["Sc", "3f", 0.4184, 0, 0], ["Ag", "1a", 0, 0, 0], ["Ag", "3g", 0.7378, 0, 0.5], ["Ge", "2d", "1/3", "2/3", 0.5]]}}, "values": {"formation_energy_eV_per_atom": -0.478, "energy_above_hull_meV_per_atom": 38, "cohesive_energy_eV_per_atom": 3.96, "band_gap_eV": 0.0, "states_at_fermi_level_per_eV_per_atom": 0.39, "unenhanced_sommerfeld_coefficient_mJ_per_K2_per_mol_of_atoms": 0.92, "density_g_per_cm3": 7.0, "volume_Å3_per_atom": 18.75, "magnetic_order": "none", "dimensions_of_bonding": 3, "is_polar": false, "nearest_neighbours_Å": {"Ag–Ge": 2.62, "Ag–Ag": 2.7, "Sc–Ge": 2.89}, "neighbours": {"Sc": "4 Ge at 2.89 Å, 7 Ag (1 at 2.92, 2 at 3.00 and 4 at 3.24 Å) and 4 Sc at 3.63 Å", "Ag1": "6 Ag at 2.70 Å and 3 Sc at 2.92 Å", "Ag2": "2 Ge at 2.62 Å, 4 Ag (2 at 2.70 and 2 at 3.16 Å) and 6 Sc (2 at 3.00 and 4 at 3.24 Å)", "Ge": "3 Ag at 2.62 Å and 6 Sc at 2.89 Å"}, "shortest_distances_of_other_pairs_Å": {"Ge–Ge": 3.99}, "lowest_mixture_of_other_formulas": [{"formula": "Sc4Ge3", "space_group": "I-43d", "share_of_atoms": 0.518, "formation_energy_eV_per_atom": -0.928, "structure_is_from": "OQMD"}, {"formula": "Ag", "share_of_atoms": 0.296}, {"formula": "ScAg4", "space_group": "I4/m", "share_of_atoms": 0.185, "formation_energy_eV_per_atom": -0.187, "structure_is_from": "the Materials Project"}], "energy_above_that_mixture_meV_per_atom": 38}, "notes_on_the_results": {"notes": ["No lower state came from starting with parallel or opposed spins."]}, "run_times": {"relaxation_and_ground_state": ["The learned potential PET-MAD, first guess at the structure, which DFT may not use (9 atoms): 14 s on 4 vCPUs (AMD EPYC).", "r²SCAN single point, 11 runs: from 9 s (9 atoms, 225 k-points, light settings) to 35 s (18 atoms, 5×5×5 k-mesh, spin-polarised, light settings) on 4 vCPUs (AMD EPYC), summing to 3.1 min.", "r²SCAN single point, 3 runs (18 atoms, spin-polarised, light settings): from 25 s (180 k-points) to 29 s (162 k-points) on 16 vCPUs (AMD EPYC), summing to 81 s.", "r²SCAN relaxation (9 atoms, 243 k-points, 5 steps): 22 s on 4 vCPUs (AMD EPYC).", "r²SCAN single point with band energies (9 atoms, 360 k-points, bands at 144 k-points): 15 s on 16 vCPUs (AMD EPYC).", "Together these used 41 vCPU-minutes."]}}